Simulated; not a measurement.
{"formula": "YRhB4", "space_group": "Pbam", "property": "surface energy and work function", "of": {"face": "(1 0 0)", "termination": "B, with B at 0.53 Å and YRhB at 0.68 Å beneath it as cut"}, "method": {"name": "r²SCAN on a slab", "program": "dft", "known_error": "In our r²SCAN tests, work functions were 0.2 eV too low on average and up to 0.7 (37 faces of 16 crystals), and five elements' mean surface energies within 21% of measurement; compounds' are untested."}, "notes": ["The surface stress is rough: in our test on one face of a metal, it went from 0.8 to 1.9 N/m with the mesh and the thickness.", "The slab is bare and stoichiometric. A learned potential (PET-OMat) chose its cut and starting positions, from which r²SCAN relaxed it. A reconstruction may have been missed, and no other thickness was tried.", "The remaining notes are on the crystal's structure and ground state.", "A real form can lie above another if it is made at high pressure or temperature. DFT can also misrank two forms, as r²SCAN puts rutile above anatase, and hcp Co above bcc."], "structure": {"cell": {"a": 5.954, "b": 11.547, "c": 3.557}, "sites": [["Y", "4g", 0.131, 0.1489, 0], ["Rh", "4g", 0.142, 0.4057, 0], ["B", "4h", 0.0224, 0.6922, 0.5], ["B", "4h", 0.112, 0.5467, 0.5], ["B", "4h", 0.1368, 0.9692, 0.5], ["B", "4h", 0.2109, 0.8132, 0.5]], "relaxed_in": "r²SCAN", "starting_structure": "a calculated one from the Materials Project", "slab": {"atoms": 48, "thickness_A": 11.9, "surface_cell": {"a": 3.56, "b": 11.55, "gamma": 90.0}}}, "values": {"surface_energy_J_per_m2": 2.81, "work_function_eV": 4.61, "tensile_surface_stress_averaged_over_directions_N_per_m": 2.3, "outer_atoms_move_out_from_slab_middle_A": {"B": -0.31}}, "ground_state": {"method": "r²SCAN", "program": "dft", "energy_above_hull_meV_per_atom": 7, "magnetic_order": "none"}, "notes_on_the_results": {"notes": ["The cut breaks 29.2 Y–B (2.71 to 2.75 Å), 19.5 Rh–B (2.32 to 2.40 Å), 9.7 B–B (1.71 to 1.86 Å), 9.7 Y–Rh (2.98 to 3.11 Å) and 2.4 Rh–Rh (2.76 Å) bonds per nm², for the two new faces together.", "The remaining notes are on the crystal's structure and ground state.", "The crystal lies 7 meV per atom above another structure of this formula, one built by analogy with a form of YNiB₄, in space group I4/mmm."]}, "run_times": {"this_property": ["The learned potential PET-OMat, first guess at the structure, which DFT may not use (24 atoms): 13 s on 4 vCPUs (AMD EPYC).", "The learned potential PET-OMat, screening and relaxations of candidate slabs, 4 runs: from 51 s (at most 112 atoms, 1 face) to 4.6 min (at most 112 atoms, 12 faces) on 16 vCPUs, summing to 11 min.", "r²SCAN relaxation in a fixed cell, 3 runs (cell with vacuum): from 29 s (24 atoms, 77 k-points, 8 steps) to 1.8 min (120 atoms, 14 k-points, 6 steps) on 16 vCPUs (AMD EPYC), summing to 3.0 min.", "r²SCAN single point, 6 runs: from 20 s (24 atoms, 880 k-points) to 99 s (120 atoms, 30 k-points, cell with vacuum) on 16 vCPUs (AMD EPYC), summing to 4.7 min.", "Together these used 5.0 vCPU-hours.", "These runs were for 3 cuts of its faces together."]}}